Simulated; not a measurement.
{"formula": "Hf4AlP", "space_group": "P4/mcc", "property": "optical response and colour of a metal", "method": {"name": "r²SCAN", "program": "dft", "known_error": "In our tests on 21 metals, its reflectance near 633 nm missed the measured one by 4 percentage points in the median, but by 19 to 28 in copper, TiN and AuAl₂, and in an earlier test by 38 in VN."}, "notes": ["The spectrum is that of independent particles, without local fields or spin–orbit coupling. The free electrons' damping isn't calculated, but taken as 0.1 eV. The transitions between bands are smeared by 0.1 eV, and their lifetimes, which would smooth peaks and dips, are left out.", "A reflectance is a flat surface's at normal incidence, and the colour is that of its mirror reflection in daylight. They and ε are means over polarisations. The film is free-standing and has that mean ε, and the sunlight is AM1.5G. The sphere is far smaller than the wavelength, and a value for a range is a mean over photon energy.", "The lowest plasmon is taken as the first energy at which ε₁ rises through zero with an ε₂ under 2, or under 5 if that zero is sharp. The strongest peak of energy loss can lie far higher. Over 8 eV ε₁ often grazes zero, so the plasmon can be many eV wide, and another zero could have counted. Its energy hasn't been tested against measurement."], "values": {"unscreened_plasma_energy_of_free_electrons_eV": 3.28, "least_unscreened_plasma_energy_over_polarisations_eV": 2.5, "polarisation_of_plasmon_and_onset": "along c", "lowest_plasmon_eV": 17.03, "interband_onset_eV": null, "reflectance_percent": {"450 nm": 50, "550 nm": 52, "633 nm": 52, "650 nm": 53}, "permittivity_at_633_nm": {"ε1": 3.6, "ε2": 20}, "interband_ε2": {"0.5 eV": 58, "0.75 eV": 36, "1 eV": 32, "1.25 eV": 28, "1.5 eV": 21, "2 eV": 20, "3 eV": 13, "5 eV": 8.7}, "colour_CIELAB": {"L*": 77, "a*": 0, "b*": 2, "C*": 2}, "sunlight_absorbed_by_an_opaque_piece_percent": 44, "daylight_through_a_10_nm_film_percent": 23, "width_of_hyperbolic_range_eV": 0.0, "absorption_of_a_small_sphere_in_water_um2_per_um3": {"400 to 700 nm": 15, "700 to 1350 nm": 4.9}, "mean_interband_ε2_from_800_to_2500_nm": 33}, "structure": {"cell": {"a": 6.553, "c": 5.263}, "sites": [["Hf", "8m", 0.1632, 0.3523, 0], ["Al", "2a", 0, 0, 0.25], ["P", "2c", 0.5, 0.5, 0.25]], "relaxed_in": "r²SCAN", "starting_structure": "a calculated one from the Alexandria database"}, "ground_state": {"method": "r²SCAN", "program": "dft", "energy_above_hull_meV_per_atom": 28, "magnetic_order": "none"}, "notes_on_the_results": {"notes": ["The free electrons' plasma energy is 3.28 eV (2.5 across c and 4.4 along c). The plasmon is given for light polarised along c, where the crystal conducts best. That polarisation's ε₁ first rises through zero at 2.35 eV, but with an ε₂ of 15 that is too damped to count as a plasmon. The lowest zero that is sharp, or has little loss, is the plasmon at 17.03 eV.", "Up to 8 eV, the mean ε₂ of the transitions between bands has a local peak of 9.6 at 6.4 eV. For light polarised along c, the ε₂ of the transitions between bands is already over 1 at 0.3 eV, the lowest energy that is looked at, so no onset is given. A clear window, in which it stays under 1 just above the plasmon, is looked for only where the plasmon lies under 5 eV.", "At 633 nm, by axis, ε is 6.5 + 23i across c and −2.2 + 15i along c.", "The absorption of a small sphere of it in water has no strong, clear peak between 0.5 and 5 eV, but rises to 50 μm² per μm³ by 5 eV. The sphere's plasmon needs ε₁ near −3.5 and a small ε₂.", "From 0.44 eV to 2.35 eV, ε₁ is negative for one polarisation and positive for another, and that is the widest of several such stretches. But to count as hyperbolic it has to be larger in size than ε₂ in both, and no such range is 0.05 eV wide. Within that stretch it comes nearest at 1.63 eV, where ε is 9.5 + 22i across c and −8.8 + 18i along c."]}, "run_times": {"this_property": ["r²SCAN single point with independent-particle optics (12 atoms, 250 k-points, 219 bands, k·p interpolation between the k-points): 4.4 min on 4 vCPUs (Intel Xeon)."]}}